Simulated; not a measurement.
{"formula": "HfPdAgZn", "space_group": "F-43m", "property": "plasma frequency and Fermi velocity", "method": {"name": "r²SCAN", "program": "The DFT code and BoltzTraP2 26.3.1", "known_error": "In our tests on 28 metals, its plasma frequencies missed the measured ones by 13% in the median and were mostly too high, most of all in the magnets Fe and FeSn, at 1.7 and 2.6 times the measured."}, "notes": ["BoltzTraP2 interpolated the bands from 256 irreducible k-points. The sums over the Fermi surface are at 300 K, without spin–orbit coupling. The plasma frequency is Drude's, unscreened. All electrons are taken to have one mean free path λ, which isn't calculated. Correlations that make electrons heavier are left out."], "structure": {"cell": {"a": 6.435}, "sites": [["Hf", "4a", 0, 0, 0], ["Pd", "4c", 0.25, 0.25, 0.25], ["Ag", "4d", 0.75, 0.75, 0.75], ["Zn", "4b", 0.5, 0.5, 0.5]], "relaxed_in": "r²SCAN", "starting_structure": "a calculated one from the Open Quantum Materials Database"}, "values": {"plasma_frequency_eV": 5.01, "rms_fermi_velocity_1e5_m_per_s": 5.36, "resistivity_times_mean_free_path_1e-16_ohm_m2": 11.1}, "ground_state": {"method": "r²SCAN", "program": "dft", "energy_above_hull_meV_per_atom": 113, "magnetic_order": "none"}, "notes_on_the_results": {"notes": ["On their own k-mesh, these sums have 0.56 states per eV and atom at the Fermi level."]}, "run_times": {"this_property": ["r²SCAN single point with band energies, 5 runs (4 atoms, 9×9×9 k-mesh): from 9 s (bands at 47 k-points) to 26 s (bands at 320 k-points) on 4 vCPUs, summing to 98 s.", "BoltzTraP2, band interpolation and Boltzmann transport, 3 runs (4 atoms, 4 bands): from 10 s (256 irreducible k-points) to 13 s (47 irreducible k-points) on 4 vCPUs (AMD EPYC), summing to 35 s.", "Together these used 8.9 vCPU-minutes."]}}